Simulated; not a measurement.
{"formula": "Ru2TiSn", "space_group": "Fm-3m", "property": "relaxed structure and ground state", "method": {"name": "vdW-DF2", "program": "VASP 6.6.1", "in_general": "The crystal is relaxed with density functional theory in VASP, a plane-wave PAW code, using vdW-DF2, a nonlocal van der Waals functional, with spin. DFT starts from a learned potential's guess (PET-MAD or PET-OMat) where that lies near the starting structure, and from the starting structure too where the guess goes far. A few collinear magnetic orders are tried wherever a moment survives, and the relaxation keeps the starting symmetry unless such an order lowers it. All this is at 0 K, for perfectly ordered crystals, without zero-point energy, spin–orbit coupling or a Hubbard U. VASP gives the energies, forces and stresses, and our own optimiser moves the atoms and the cell, with the stress corrected for the finite cutoff."}, "values": {"volume_Å3_per_atom": 16.68, "density_g_per_cm3": 9.18, "formation_energy_eV_per_atom": -0.411, "band_gap_eV": 0.0, "magnetic_order": "none"}, "structure": {"cell": {"a": 6.438}, "sites": [["Ru", "8c", 0.25, 0.25, 0.25], ["Ti", "4a", 0, 0, 0], ["Sn", "4b", 0.5, 0.5, 0.5]], "relaxed_in": "vdW-DF2", "starting_structure": "a calculated one from the Materials Cloud three-dimensional crystals database, as copied in the data set Massive Atomic Diversity", "before_relaxation": {"space_group": "Fm-3m", "cell": {"a": 6.216}, "sites": [["Ru", "8c", 0.25, 0.25, 0.25], ["Ti", "4a", 0, 0, 0], ["Sn", "4b", 0.5, 0.5, 0.5]]}}, "notes_on_the_results": {"notes": ["Relaxed Ru₂TiSn: space group Fm-3m, 4 atoms in the primitive cell, 16.68 Å³ per atom, 9.18 g/cm³", "Neighbours: Ru has 4 Sn at 2.79 Å, 4 Ti at 2.79 Å and 6 Ru at 3.22 Å. Ti has 8 Ru at 2.79 Å and 6 Sn at 3.22 Å. Sn has 8 Ru at 2.79 Å and 6 Ti at 3.22 Å.", "Formation energy: −0.411 eV per atom, from hcp Ru (space group P6_3/mmc), hcp Ti (space group P6_3/mmc) and grey Sn (space group Fd-3m).", "Magnetism: no moments. No lower state came from starting with parallel spins.", "Band gap (vdW-DF2): none, or under 0.05 eV, as the valence and conduction bands touch or nearly do. The density of states at the Fermi level, averaged over about 0.1 eV, is 0.04 per eV per atom."]}, "run_times": {"this_calculation": ["VASP, vdW-DF2 single point, 3 runs (4 atoms, light settings): from 22 s (4×4×4 k-mesh, spin-polarised) to 36 s (7×7×7 k-mesh, spin-polarised) on 16 vCPUs, summing to 82 s.", "The learned potential PET-OMat, finite-difference Hessian to precondition DFT's relaxation, 2 runs (4 atoms): 7 s each on 4 vCPUs (Intel Xeon).", "VASP, vdW-DF2 relaxation, 2 runs (4 atoms, 3 steps): 3.4 min (12×12×12 k-mesh) and 3.5 min (7×7×7 k-mesh) on 16 vCPUs (AMD EPYC).", "VASP, vdW-DF2 single point with band energies (4 atoms, 9×9×9 k-mesh, bands at 260 k-points): 80 s on 16 vCPUs (AMD EPYC).", "Together these used 2.6 vCPU-hours."]}}